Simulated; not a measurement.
{"subject": "a clean grain boundary", "material": "Ru (hcp)", "boundary": "(11-26)[1-100] symmetric tilt boundary", "method": "Plane-wave PAW DFT in our DFT code, at 0 K, without vibrations or spin–orbit coupling. The cell is a periodic bicrystal of 72 atoms, with two equivalent boundaries about 12 Å apart. r²SCAN relaxed its atoms (to 0.01 eV/Å, from a shaken start in place of the program's test for saddles) and its third vector, with the other two held at r²SCAN's bulk lattice. The boundary's energy is the bicrystal's excess over the perfect crystal, on the same k-points in the plane. The work of separation is the energy to part one boundary into two faces in the same repeat, so it has no plastic work and no larger reconstruction. The faces are as the cut leaves them, and may keep part of the boundary. r²SCAN relaxed the faces on a coarser mesh, and their energy is on the bicrystal's. The values in PBEsol and RPBE are single points on r²SCAN's structures, scaled evenly to each method's own bulk volume. The bicrystal's mesh has 80 k-points, a Gaussian smearing of 0.15 eV is extrapolated to none, and the smooth cutoff's middle is 450 eV in r²SCAN, 450 eV in PBEsol and 450 eV in RPBE. The search for lower electronic states was on for these energies.", "search": "Potentials only proposed the structures. 2,679 trials, many with annealing, varied the grains' slide and the boundary's number of atoms, in repeats of up to 2 coincidence cells. Most ran on the learned potential NEP89, and the learned potential PET-MAD ranked the best. The first two searches, which were independent, ended on the same energy. r²SCAN relaxed 2 candidates, and this is the lowest that ended soundly, or the simplest within 0.003 J/m² plus 0.7% of it. The cut is the weakest that the potential found among 66 flat and wavy ones, with the two weakest compared in r²SCAN.", "lab_check": "This sort missed its lab check, of clean boundaries in metals. The median of three of our higher-energy boundaries stood for a polycrystal. The energies were measured hot, and ours are at 0 K. Works of separation are unchecked.", "our_tests": "These are of samples from all our crystals. Of 62 boundaries searched again, about three times as long and from other seeds, 4 fell by 3 to 5% in energy and no other by over 1%. In 30, grains 1.7 times as thick changed the energy by 1.3% on average (at most 6.5%), and the excess volume by 0.03 Å (10% of its mean). Relaxing 13 again, with no symmetry and the program's own tolerances and test for saddles, left 12 within 0.5%, while one grain of the other transformed. On six, VASP's r²SCAN was within 3% of our DFT code's in the work of separation, and in the energy within 4%, or 0.003 J/m² for a twin of 0.02.", "geometry": {"relation": "The upper grain is the lower one turned by 180° about the boundary's normal.", "disorientation_deg": 55, "lower_grain's_directions": {"x": "[1-100]", "y": "[11-2-1]"}, "r²SCAN_lattice_constants_A": [2.704, 2.704, 4.262], "in_series": ["symmetric tilt about [1-100], at 55° (the tilt angle, which is 0° on (0001))"]}, "boundary_energy_J_m2": {"r²SCAN": 1.918, "PBEsol": 2.03, "RPBE": 1.737}, "work_of_separation_J_m2": {"r²SCAN": 4.88, "PBEsol": 5.27, "RPBE": 4.08}, "agreement": "The methods agree on the sign of the boundary's energy, and span 15% of r²SCAN's value. The methods agree on the sign of the work of separation, and span 24% of r²SCAN's value.", "r²SCAN_form": {"about": "A bond joins atoms within 3.24 Å. An atom is disturbed if its nearest shells, of twelve or more atoms, lie, as a root mean square, over a tenth of the shortest bond from their places in either grain. A hole's radius is the distance from its middle to the nearest nucleus. Counts are for one boundary.", "excess_volume_A3_per_A2": 0.27, "repeat_in_coincidence_cells": 1, "repeat's_area_A2": 42.9, "the_boundary's_plane_is": "a mirror", "disturbed_atoms_per_nm2": 28.0, "net_bonds_missing_per_nm2": 9.3, "bonds_cut_in_separation_per_nm2": 51.3, "shortest_distances_A": {"bicrystal": {"Ru–Ru": 2.44}, "bulk": {"Ru–Ru": 2.64}}, "roomiest_hole's_radius_A": {"bicrystal": 2.03, "bulk": 1.89}}, "r²SCAN_sites": {"about": "The 6 most disturbed of the boundary's unlike sites, and then the bulk's.", "columns": ["element", "height_over_the_boundary_A", "in_each_repeat", "bonds", "shortest_bond_A", "mean_bond_A", "voronoi_volume_A3", "bader_charge_e"], "rows": [["Ru", 0.0, 2, 10, 2.52, 2.61, 13.8, -0.04], ["Ru", 0.0, 2, 14, 2.59, 2.88, 15.9, -0.01], ["Ru", 1.22, 4, 11, 2.44, 2.65, 13.5, -0.02], ["Ru", 1.64, 4, 11, 2.59, 2.71, 14.8, 0.01], ["Ru", 2.41, 4, 12, 2.52, 2.69, 13.5, 0.0], ["Ru", 2.92, 4, 12, 2.54, 2.7, 13.8, 0.02], ["Ru", "bulk", null, 12, 2.64, 2.67, 13.5, 0.0]]}, "r²SCAN_other_forms": [{"repeat_in_coincidence_cells": 1, "boundary_energy_J_m2": 2.066, "excess_volume_A3_per_A2": 0.3}], "r²SCAN_structure": {"about": "The relaxed bicrystal, in Cartesian Å. One boundary lies at z = 11.59, and the other at about 0.", "cell": [[4.684, 0.0, 0.0], [0.0, 9.164, 0.0], [0.0, 0.0, 23.187]], "atoms": ["Ru 1.38 5.97 0.00", "Ru 0.97 1.39 0.00", "Ru 3.21 0.11 0.00", "Ru 3.81 4.69 0.00", "Ru 3.89 7.03 1.22", "Ru 3.14 2.45 1.22", "Ru 0.86 3.65 1.64", "Ru 1.49 8.23 1.64", "Ru 3.09 4.88 2.41", "Ru 3.93 0.29 2.41", "Ru 1.53 1.46 2.92", "Ru 0.82 6.04 2.92", "Ru 3.08 7.29 3.63", "Ru 3.95 2.71 3.63", "Ru 1.55 3.87 4.20", "Ru 0.79 8.45 4.20", "Ru 3.92 5.11 4.85", "Ru 3.11 0.53 4.85", "Ru 0.79 1.67 5.49", "Ru 1.55 6.25 5.49", "Ru 3.90 7.50 6.11", "Ru 3.13 2.91 6.11", "Ru 0.77 4.05 6.74", "Ru 1.57 8.63 6.74", "Ru 3.13 5.30 7.39", "Ru 3.89 0.71 7.39", "Ru 0.74 6.46 7.97", "Ru 1.61 1.87 7.97", "Ru 3.16 7.70 8.67", "Ru 3.87 3.12 8.67", "Ru 1.59 4.29 9.18", "Ru 0.75 8.87 9.18", "Ru 3.83 5.51 9.96", "Ru 3.20 0.93 9.96", "Ru 1.54 6.72 10.37", "Ru 0.80 2.14 10.37", "Ru 1.47 9.06 11.59", "Ru 0.87 4.47 11.59", "Ru 3.31 3.19 11.59", "Ru 3.72 7.77 11.59", "Ru 0.80 2.14 12.81", "Ru 1.54 6.72 12.81", "Ru 3.83 5.51 13.23", "Ru 3.20 0.93 13.23", "Ru 1.59 4.29 14.00", "Ru 0.75 8.87 14.00", "Ru 3.16 7.70 14.52", "Ru 3.87 3.12 14.52", "Ru 1.61 1.87 15.22", "Ru 0.74 6.46 15.22", "Ru 3.13 5.30 15.79", "Ru 3.89 0.71 15.79", "Ru 0.77 4.05 16.45", "Ru 1.57 8.63 16.45", "Ru 3.90 7.50 17.08", "Ru 3.13 2.91 17.08", "Ru 0.79 1.67 17.70", "Ru 1.55 6.25 17.70", "Ru 3.92 5.11 18.33", "Ru 3.11 0.53 18.33", "Ru 1.55 3.87 18.99", "Ru 0.79 8.45 18.99", "Ru 3.95 2.71 19.56", "Ru 3.08 7.29 19.56", "Ru 1.53 1.46 20.26", "Ru 0.82 6.04 20.26", "Ru 3.09 4.88 20.78", "Ru 3.93 0.29 20.78", "Ru 0.86 3.65 21.55", "Ru 1.49 8.23 21.55", "Ru 3.14 2.45 21.97", "Ru 3.89 7.03 21.97"]}, "notes_on_the_results": {"doubts": ["In r²SCAN the cleaved cell is spin-polarised."]}, "run_times": ["search for the boundary's low forms, on the learned potential NEP89 (in LAMMPS) and the learned potential PET-MAD, 2 runs: 843 to 904 s each on 16 vCPUs (AMD EPYC, Intel Xeon).", "r²SCAN relaxation of the bulk, in our DFT code (2 atoms): 21 s on 16 vCPUs (AMD EPYC).", "r²SCAN relaxation of one form of the boundary, with single points of it and of the perfect crystal, in our DFT code, 2 runs (72 atoms): 237 to 240 s each on 16 vCPUs (AMD EPYC).", "r²SCAN single points of the bicrystal and the perfect crystal, in our DFT code, 2 runs (72 atoms): 741 to 1,572 s each on 16 vCPUs (AMD EPYC).", "search for the weakest cut, on the learned potential PET-MAD (72 atoms): 60 s on 16 vCPUs (AMD EPYC).", "r²SCAN relaxation and single point of the cleaved cell, in our DFT code, 2 runs (72 atoms): 3,714 to 5,643 s each on 16 vCPUs (AMD EPYC).", "PBEsol relaxation of the bulk, in our DFT code (2 atoms): 17 s on 16 vCPUs (AMD EPYC).", "PBEsol single points of the bicrystal and the perfect crystal, in our DFT code (72 atoms): 319 s on 16 vCPUs (AMD EPYC).", "PBEsol single point of the cleaved cell, in our DFT code (72 atoms): 407 s on 16 vCPUs (Intel Xeon).", "RPBE relaxation of the bulk, in our DFT code (2 atoms): 17 s on 16 vCPUs (AMD EPYC).", "RPBE single points of the bicrystal and the perfect crystal, in our DFT code (72 atoms): 371 s on 16 vCPUs (AMD EPYC).", "RPBE single point of the cleaved cell, in our DFT code (72 atoms): 461 s on 16 vCPUs (AMD EPYC)."]}